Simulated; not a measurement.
{"formula": "Sc5Mg24", "space_group": "I-43m", "property": "Bader charges", "method": {"name": "r²SCAN, with Bader's analysis of the density", "program": "our DFT code", "known_error": "In our tests on over 100 crystals, our DFT code's and VASP's mean charges of an element differed by 0.01 e in the median, and by about 0.3 e at most, in perchlorates, where our DFT code's match a calculation with all the electrons."}, "notes": ["Sites are numbered by element in the order of the structure's list, and are given only where an element's atoms differ by 0.05 e or more.", "A Bader charge is not an oxidation state: in a salt it's usually smaller, and in an alloy it also counts how the atoms share the space.", "Our own script averages the atoms' charges, and gives any maximum of the density on a bond between two like atoms of a non-metal or metalloid to those atoms.", "Electrons between the atoms, as in an electride, count as an atom's unless the density has a maximum there.", "The remaining notes are on the crystal's structure and ground state.", "r²SCAN can give a metal moments that are too large, or that the real one lacks, and can choose the wrong order."], "caution": "Some of these results are doubtful; see the notes after them.", "structure": {"cell": {"a": 10.996}, "sites": [["Sc", "2a", 0, 0, 0], ["Sc", "8c", 0.1836, 0.1836, 0.1836], ["Mg", "24g", 0.0903, 0.0903, 0.7201], ["Mg", "24g", 0.1438, 0.1438, 0.4626]], "relaxed_in": "r²SCAN", "starting_structure": "a calculated one from the Alexandria database"}, "values": {"mean_charges_e": {"Sc": 1.05, "Mg": null}, "charges_of_unlike_sites_e": {"Sc1": 1.13, "Sc2": 1.03}, "mean_basin_volumes_Å3": {"Sc": 18.1, "Mg": 21.4}, "electrons_outside_the_atoms_per_formula_unit": null}, "ground_state": {"method": "r²SCAN", "program": "our DFT code", "energy_above_hull_meV_per_atom": 11, "magnetic_order": "ferromagnetic"}, "notes_on_the_results": {"notes": ["The density has maxima away from the nuclei, whose 6.44 electrons per formula unit belong to no atom.", "Some are so faint that a small change of the density could remove them. Mg has +0.05 e with them and about −0.22 without, so its charge is not settled.", "The basins leave out 9% of the cell, where the density is under 0.001 electrons per bohr³ or belongs to no atom."]}, "run_times": {"this_property": ["Our DFT code, r²SCAN single point with Bader charges (29 atoms, 256 k-points, spin-polarised): 95 s on 16 vCPUs (AMD EPYC)."]}}